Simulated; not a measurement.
{"formula": "CoIrAl2", "space_group": "P4/mmm", "property": "Bader charges", "method": {"name": "r²SCAN, with Bader's analysis of the density", "program": "our DFT code", "known_error": "In our tests on over 100 crystals, our DFT code's and VASP's mean charges of an element differed by 0.01 e in the median, and by about 0.3 e at most, in perchlorates, where our DFT code's match a calculation with all the electrons."}, "notes": ["A Bader charge is not an oxidation state: in a salt it's usually smaller, and in an alloy it also counts how the atoms share the space.", "Our own script averages the atoms' charges, and gives any maximum of the density on a bond between two like atoms of a non-metal or metalloid to those atoms.", "Electrons between the atoms, as in an electride, count as an atom's unless the density has a maximum there.", "The values leave out spin–orbit coupling.", "The remaining notes are on the crystal's structure and ground state.", "r²SCAN puts the magnetic metals Cr, Fe and Co too low in energy beside many of their compounds, so one that has been made can seem unstable, most of all where that element is among its competing phases.", "r²SCAN can give a metal moments that are too large, or that the real one lacks, and can choose the wrong order."], "caution": "The crystal's structure or ground state is in some doubt; see the notes after the results.", "structure": {"cell": {"a": 2.932, "c": 5.785}, "sites": [["Co", "1a", 0, 0, 0], ["Ir", "1b", 0, 0, 0.5], ["Al", "2h", 0.5, 0.5, 0.2345]], "relaxed_in": "r²SCAN", "starting_structure": "a calculated one from the Open Quantum Materials Database"}, "values": {"mean_charges_e": {"Co": -1.79, "Ir": -2.47, "Al": 2.13}, "mean_basin_volumes_Å3": {"Co": 17.4, "Ir": 23.0, "Al": 4.7}}, "ground_state": {"method": "r²SCAN", "program": "our DFT code", "energy_above_hull_meV_per_atom": 20, "magnetic_order": "antiferromagnetic", "kind_of_order_is_decided_in_this_method": false}, "notes_on_the_results": {"notes": ["The remaining notes are on the crystal's structure and ground state.", "The crystal lies 20 meV per atom above another structure of this formula, one from the Materials Project in space group Fm-3m.", "The magnetic order is undecided, since the lowest states are too close to rank with confidence."]}, "run_times": {"this_property": ["Our DFT code, r²SCAN single point with Bader charges (8 atoms, 2,048 k-points, spin-polarised): 25 s on 16 vCPUs (AMD EPYC)."]}}